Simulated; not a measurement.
{"formula": "Lu2Fe3Si5", "space_group": "P4/mnc", "property": "electric field gradients and quadrupole couplings", "method": {"name": "r²SCAN", "program": "dft", "known_error": "In our tests on 74 crystals, none a known magnet or with a U, 83 quadrupole couplings lay typically 10% from the measured ones, but small ones can be far off, and in four salts with nearly degenerate d orbitals Fe's Mössbauer splittings were mostly 1.6 to 3 times too large."}, "notes": ["The gradients are for atoms at rest. Vzz is the tensor's principal value of largest size. A coupling is the size of eQVzz/h, for the isotope's tabulated quadrupole moment Q (Stone, IAEA, INDC(NDS)-0833, 2021). A site's number counts its element's sites in the structure's order.", "Spin–orbit coupling is left out, which can move the gradients at and beside Lu. In our tests it moved some heavy elements' by next to nothing, and Bi's in Bi₂Se₃ by over half.", "The gradients are those of the magnetic state, whose order, uneven filling of the orbitals or slight distortion can give a site a gradient or an asymmetry that the structure's symmetry forbids. Where it makes a site's atoms differ, the largest is given. An NQR line leaves out the hyperfine field of that order, which would split it.", "The remaining notes are on the crystal's structure and ground state.", "r²SCAN can give a metal moments that are too large, or that the real one lacks, and can choose the wrong order."], "structure": {"cell": {"a": 10.203, "c": 5.36}, "sites": [["Lu", "8h", 0.0689, 0.2371, 0], ["Fe", "4d", 0, 0.5, 0.25], ["Fe", "8h", 0.3558, 0.6235, 0], ["Si", "4e", 0, 0, 0.2614], ["Si", "8g", 0.178, 0.678, 0.25], ["Si", "8h", 0.1802, 0.477, 0]], "relaxed_in": "r²SCAN", "starting_structure": "a calculated one from the Materials Project"}, "values": {"sites": {"Lu": {"Vzz_1e21_V_per_m2": 11.8, "asymmetry": 0.44, "Vzz_axis": "at right angles to c", "isotope": "175Lu", "quadrupole_coupling_size_MHz": 997, "highest_NQR_line_MHz": 209}, "Fe1": {"Vzz_1e21_V_per_m2": 2.72, "asymmetry": 0.71}, "Fe2": {"Vzz_1e21_V_per_m2": -1.57, "asymmetry": 0.73}, "Si1": {"Vzz_1e21_V_per_m2": 3.61, "asymmetry": 0.0}, "Si2": {"Vzz_1e21_V_per_m2": 3.84, "asymmetry": 0.73}, "Si3": {"Vzz_1e21_V_per_m2": -4.35, "asymmetry": 0.4}}}, "ground_state": {"method": "r²SCAN", "program": "dft", "energy_above_hull_meV_per_atom": 0, "magnetic_order": "antiferromagnetic"}, "notes_on_the_results": {"notes": ["At Fe1, Fe2, Si1, Si2 and Si3, a coarser mesh of k-points may change the gradient by up to a quarter, or by 0.04 × 10²¹ V/m² where it is small."]}, "run_times": {"this_property": ["r²SCAN single point with electric field gradients, 2 runs (40 atoms, spin-polarised): 3.2 min (180 k-points) and 7.4 min (90 k-points) on 16 vCPUs."]}}